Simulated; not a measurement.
{"material": "SnS on MoTeSe", "family": "stacked monolayers of unlike semiconductors", "design": {"first": "MoTeSe", "second": "SnS"}, "what": "The band offsets of one monolayer on another. The barrier for an electron is the second sheet's conduction edge less the first's, and for a hole the first's valence edge less the second's. Where a sheet's two faces are of different elements, the one named last faces the other sheet. A polar sheet's free structure may be given either way up. No sheet's stability was tested. Structures are Cartesian, in Å.", "method": "Each free sheet is relaxed in r²SCAN+rVV10 within its structure type, after a rough relaxation in PBEsol. Its band edges against the vacuum are HSE06's, with r²SCAN's shift by spin–orbit coupling. A slightly strained common cell, relaxed in r²SCAN+rVV10, adds the dipole that joining makes. It stands for a twisted or incommensurate stack, on which the spacing and binding depend. The sheets' mixing of states and screening of each other are left out, as are excitons, and an alloy is one ordered cell. All is in VASP, without spin polarisation.", "check_against_measurements": {"summary": "No barrier for electrons was scored against a measurement in this family. Five between dichalcogenides of Mo, W or Pt were missed by 0.07 eV on average (Baranowski 2017, Li 2021, Catanzaro 2023, Zhao 2024, Zhang 2025). The one that was found for another sheet, from MoS₂ into BN, is converted from two measurements for holes that disagree (Xing 2020, Huberich 2026), and the calculation is 1.3 eV under their mean. The barrier for holes failed its check, mostly through doubtful measurements that it missed by up to 2.8 eV, as from WSe₂ into SnS₂ (Zribi 2019). It was 0.4 to 0.5 eV too small into BN from three dichalcogenides (Ulstrup 2019, Sushko 2020, Magorrian 2022), and 0.4 too large from MoSe₂ into PbI₂ (Xiao 2020). From WS₂ into GaS it is 0.97 eV, against 0.58 for stoichiometric GaS and 0.92 for a sulphur-poor film (Lu 2021). The least change below is a guess from those misses. No binding energy was checked.", "properties": {"barrier for electrons": {"bar": "unchecked", "least_change_taken_as_resolved": "0.6 eV"}}, "failed": {"barrier for holes": "an error in a change of 1.12 eV, against a bar of 0.35 and 1.07 for predicting no change, mostly through three doubtful measurements among nine"}}, "caution": "Some of these results are doubtful; see the notes after them.", "first": {"name": "MoTeSe", "formula": "MoTeSe", "structure_type": "trigonal prisms, like MoS₂", "edges_against_the_facing_vacuum_eV": {"r2SCAN": {"valence": -5.721, "conduction": -4.343}, "HSE06": {"valence": -5.924, "conduction": -4.208}, "HSE06_with_spin_orbit_shift": {"valence": -5.808, "conduction": -4.215}}, "edges_in_this_cell's_zone": ["K", "K"], "gap_eV": 1.592, "least_direct_gap_eV": 1.592, "vacuum_rise_from_far_to_facing_side_eV": 0.82, "before_relaxing": {"symbols": ["Se", "Mo", "Te"], "cell": [[3.3536, 0.0, 0.0], [-1.6768, 2.904303, 0.0], [0.0, 0.0, 17.613473]], "positions": [[-0.0, 1.936202, 7.0], [0.0, 0.0, 8.674731], [-0.0, 1.936202, 10.613473]]}, "relaxed": {"symbols": ["Se", "Mo", "Te"], "cell": [[3.423682, 0.0, 0.0], [-1.711841, 2.964995, 0.0], [0.0, 0.0, 17.458476]], "positions": [[-0.0, 1.976664, 7.0], [-0.0, 0.0, 8.606471], [-0.0, 1.976664, 10.458476]]}}, "second": {"name": "SnS", "formula": "SnS", "structure_type": "puckered, like black phosphorus", "edges_against_the_facing_vacuum_eV": {"r2SCAN": {"valence": -4.925, "conduction": -3.03}, "HSE06": {"valence": -5.128, "conduction": -2.912}, "HSE06_with_spin_orbit_shift": {"valence": -5.123, "conduction": -2.997}}, "edges_in_this_cell's_zone": ["0.56 Å⁻¹ from Γ", "0.66 Å⁻¹ from Γ"], "gap_eV": 2.126, "least_direct_gap_eV": 2.324, "vacuum_rise_from_far_to_facing_side_eV": -0.0, "before_relaxing": {"symbols": ["Sn", "S", "Sn", "S"], "cell": [[4.026, 0.0, 0.0], [0.0, 4.4408, 0.0], [0.0, 0.0, 16.5864]], "positions": [[0.0, 0.177632, 9.5864], [2.013, 2.042768, 9.5864], [2.013, 2.398032, 7.0], [0.0, -0.177632, 7.0]]}, "relaxed": {"symbols": ["Sn", "S", "Sn", "S"], "cell": [[3.966142, 0.0, 0.0], [0.0, 4.347258, 0.0], [0.0, 0.0, 16.953471]], "positions": [[0.0, 0.215361, 9.953471], [1.983071, 1.958268, 9.53263], [1.983071, 2.38899, 7.0], [0.0, 4.131897, 7.420841]]}}, "alignment": "type II, with electrons in MoTeSe and holes in SnS, 1.06 eV apart", "barriers_from_first_into_second_eV": {"electron": 1.07, "hole": -0.537}, "stack": {"principal_strains": [[0.0079, 0.0016], [-0.0016, -0.0078]], "spacing_A": 3.325, "rigid_binding_meV_per_A2": 20.23, "rise_of_second_sheet_by_the_dipole_eV": -0.148, "before_relaxing": {"symbols": ["Se", "Mo", "Te", "Se", "Mo", "Te", "Se", "Mo", "Te", "Se", "Mo", "Te", "Se", "Mo", "Te", "Se", "Mo", "Te", "Se", "Mo", "Te", "Se", "Mo", "Te", "Se", "Mo", "Te", "Se", "Mo", "Te", "Se", "Mo", "Te", "Se", "Mo", "Te", "Se", "Mo", "Te", "Se", "Mo", "Te", "Se", "Mo", "Te", "Se", "Mo", "Te", "Se", "Mo", "Te", "Se", "Mo", "Te", "Se", "Mo", "Te", "Se", "Mo", "Te", "Sn", "S", "Sn", "S", "Sn", "S", "Sn", "S", "Sn", "S", "Sn", "S", "Sn", "S", "Sn", "S", "Sn", "S", "Sn", "S", "Sn", "S", "Sn", "S", "Sn", "S", "Sn", "S", "Sn", "S", "Sn", "S", "Sn", "S", "Sn", "S", "Sn", "S", "Sn", "S", "Sn", "S", "Sn", "S", "Sn", "S", "Sn", "S"], "cell": [[11.879219, 0.0, 0.0], [0.0, 17.254252, 0.0], [0.0, 0.0, 24.227947]], "positions": [[6.929543, 1.725425, 10.458476], [8.909414, 1.725425, 8.852005], [6.929543, 1.725425, 7.0], [3.959739, 0.0, 10.458476], [5.939609, 0.0, 8.852005], [3.959739, 0.0, 7.0], [6.929543, 5.176275, 10.458476], [8.909414, 5.176275, 8.852005], [6.929543, 5.176275, 7.0], [3.959739, 3.45085, 10.458476], [5.939609, 3.45085, 8.852005], [3.959739, 3.45085, 7.0], [0.989934, 1.725425, 10.458476], [2.969805, 1.725425, 8.852005], [0.989934, 1.725425, 7.0], [9.899348, 0.0, 10.458476], [0.0, 0.0, 8.852005], [9.899348, 0.0, 7.0], [6.929543, 8.627126, 10.458476], [8.909414, 8.627126, 8.852005], [6.929543, 8.627126, 7.0], [3.959739, 6.901701, 10.458476], [5.939609, 6.901701, 8.852005], [3.959739, 6.901701, 7.0], [0.989934, 5.176275, 10.458476], [2.969805, 5.176275, 8.852005], [0.989934, 5.176275, 7.0], [9.899348, 3.45085, 10.458476], [0.0, 3.45085, 8.852005], [9.899348, 3.45085, 7.0], [6.929543, 12.077976, 10.458476], [8.909414, 12.077976, 8.852005], [6.929543, 12.077976, 7.0], [3.959739, 10.352551, 10.458476], [5.939609, 10.352551, 8.852005], [3.959739, 10.352551, 7.0], [0.989934, 8.627126, 10.458476], [2.969805, 8.627126, 8.852005], [0.989934, 8.627126, 7.0], [9.899348, 6.901701, 10.458476], [0.0, 6.901701, 8.852005], [9.899348, 6.901701, 7.0], [6.929543, 15.528826, 10.458476], [8.909414, 15.528826, 8.852005], [6.929543, 15.528826, 7.0], [3.959739, 13.803401, 10.458476], [5.939609, 13.803401, 8.852005], [3.959739, 13.803401, 7.0], [0.989934, 12.077976, 10.458476], [2.969805, 12.077976, 8.852005], [0.989934, 12.077976, 7.0], [9.899348, 10.352551, 10.458476], [0.0, 10.352551, 8.852005], [9.899348, 10.352551, 7.0], [0.989934, 15.528826, 10.458476], [2.969805, 15.528826, 8.852005], [0.989934, 15.528826, 7.0], [9.899348, 13.803401, 10.458476], [0.0, 13.803401, 8.852005], [9.899348, 13.803401, 7.0], [0.31, 0.383692, 14.274476], [2.28987, 2.11309, 14.695317], [2.28987, 2.540473, 17.227947], [0.31, 4.269871, 16.807106], [0.31, 4.697255, 14.274476], [2.28987, 6.426653, 14.695317], [2.28987, 6.854036, 17.227947], [0.31, 8.583434, 16.807106], [0.31, 9.010818, 14.274476], [2.28987, 10.740215, 14.695317], [2.28987, 11.167599, 17.227947], [0.31, 12.896997, 16.807106], [0.31, 13.32438, 14.274476], [2.28987, 15.053778, 14.695317], [2.28987, 15.481162, 17.227947], [0.31, 17.21056, 16.807106], [4.26974, 0.383692, 14.274476], [6.249609, 2.11309, 14.695317], [6.249609, 2.540473, 17.227947], [4.26974, 4.269871, 16.807106], [4.26974, 4.697255, 14.274476], [6.249609, 6.426653, 14.695317], [6.249609, 6.854036, 17.227947], [4.26974, 8.583434, 16.807106], [4.26974, 9.010818, 14.274476], [6.249609, 10.740215, 14.695317], [6.249609, 11.167599, 17.227947], [4.26974, 12.896997, 16.807106], [4.26974, 13.32438, 14.274476], [6.249609, 15.053778, 14.695317], [6.249609, 15.481162, 17.227947], [4.26974, 17.21056, 16.807106], [8.229479, 0.383692, 14.274476], [10.209349, 2.11309, 14.695317], [10.209349, 2.540473, 17.227947], [8.229479, 4.269871, 16.807106], [8.229479, 4.697255, 14.274476], [10.209349, 6.426653, 14.695317], [10.209349, 6.854036, 17.227947], [8.229479, 8.583434, 16.807106], [8.229479, 9.010818, 14.274476], [10.209349, 10.740215, 14.695317], [10.209349, 11.167599, 17.227947], [8.229479, 12.896997, 16.807106], [8.229479, 13.32438, 14.274476], [10.209349, 15.053778, 14.695317], [10.209349, 15.481162, 17.227947], [8.229479, 17.21056, 16.807106]]}, "relaxed": {"symbols": ["Se", "Mo", "Te", "Se", "Mo", "Te", "Se", "Mo", "Te", "Se", "Mo", "Te", "Se", "Mo", "Te", "Se", "Mo", "Te", "Se", "Mo", "Te", "Se", "Mo", "Te", "Se", "Mo", "Te", "Se", "Mo", "Te", "Se", "Mo", "Te", "Se", "Mo", "Te", "Se", "Mo", "Te", "Se", "Mo", "Te", "Se", "Mo", "Te", "Se", "Mo", "Te", "Se", "Mo", "Te", "Se", "Mo", "Te", "Se", "Mo", "Te", "Se", "Mo", "Te", "Sn", "S", "Sn", "S", "Sn", "S", "Sn", "S", "Sn", "S", "Sn", "S", "Sn", "S", "Sn", "S", "Sn", "S", "Sn", "S", "Sn", "S", "Sn", "S", "Sn", "S", "Sn", "S", "Sn", "S", "Sn", "S", "Sn", "S", "Sn", "S", "Sn", "S", "Sn", "S", "Sn", "S", "Sn", "S", "Sn", "S", "Sn", "S"], "cell": [[11.879219, 0.0, 0.0], [0.0, 17.254252, 0.0], [0.0, 0.0, 23.745914]], "positions": [[6.926957, 1.722968, 10.475139], [8.91573, 1.725913, 8.878406], [6.937379, 1.724088, 7.022813], [3.943682, -0.003056, 10.429532], [5.943231, -0.001882, 8.862041], [3.963415, 0.000745, 7.0], [6.917615, 5.177796, 10.465728], [8.908827, 5.176628, 8.873198], [6.931419, 5.173402, 7.020116], [3.95308, 3.43378, 10.453353], [5.939574, 3.446094, 8.863103], [3.963886, 3.450633, 7.005459], [0.990909, 1.728797, 10.465243], [2.964495, 1.725032, 8.841007], [0.977299, 1.727244, 7.009649], [9.911337, -0.000189, 10.479578], [0.003364, -0.00093, 8.863491], [9.89543, 0.000342, 7.028376], [6.915013, 8.626237, 10.463911], [8.903815, 8.625767, 8.869276], [6.927815, 8.627805, 7.016352], [3.963847, 6.895702, 10.473359], [5.935239, 6.900567, 8.858744], [3.962554, 6.900076, 7.006192], [1.000402, 5.185158, 10.450701], [2.981437, 5.175726, 8.854318], [0.988735, 5.177214, 7.016399], [9.903304, 3.457832, 10.482337], [0.000702, 3.454417, 8.865116], [9.895117, 3.451979, 7.026439], [6.920766, 12.077704, 10.474839], [8.907791, 12.07672, 8.875338], [6.933087, 12.080078, 7.019992], [3.960945, 10.361266, 10.465685], [5.938664, 10.355836, 8.860951], [3.96326, 10.353683, 7.008589], [1.008325, 8.624775, 10.447888], [2.986073, 8.62544, 8.855702], [0.992353, 8.62748, 7.014665], [9.896342, 6.906142, 10.477521], [0.000493, 6.905542, 8.85972], [9.892301, 6.901615, 7.021236], [6.929019, 15.530003, 10.478841], [8.914884, 15.529051, 8.87818], [6.937784, 15.528914, 7.02154], [3.948439, 13.820115, 10.439597], [5.943913, 13.806769, 8.863595], [3.963849, 13.802645, 7.005769], [0.997721, 12.069765, 10.461498], [2.972968, 12.077936, 8.851916], [0.985603, 12.076132, 7.013612], [9.896824, 10.34569, 10.47582], [0.003158, 10.349088, 8.862055], [9.893742, 10.351775, 7.024279], [0.990383, 15.527107, 10.470301], [2.958928, 15.530722, 8.836736], [0.974377, 15.527032, 7.005545], [9.905722, 13.797296, 10.477139], [0.004685, 13.799904, 8.864943], [9.895731, 13.801431, 7.028852], [0.30931, 0.365422, 13.765269], [2.292219, 2.137798, 14.167296], [2.291098, 2.525422, 16.721919], [0.30767, 4.277498, 16.353642], [0.294493, 4.662055, 13.798812], [2.269908, 6.447285, 14.160663], [2.289712, 6.837125, 16.719716], [0.307322, 8.592978, 16.366969], [0.280608, 8.998462, 13.819837], [2.280076, 10.751639, 14.157924], [2.287134, 11.149012, 16.717128], [0.311338, 12.914285, 16.328442], [0.299237, 13.33093, 13.779616], [2.312547, 15.067282, 14.166242], [2.288851, 15.461834, 16.723717], [0.312366, 17.214393, 16.320192], [4.283576, 0.369157, 13.840047], [6.253286, 2.160657, 14.186591], [6.252101, 2.532198, 16.732161], [4.26826, 4.286193, 16.3369], [4.274218, 4.708227, 13.789002], [6.265354, 6.459227, 14.170047], [6.251774, 6.841649, 16.722824], [4.266829, 8.590278, 16.327032], [4.271301, 8.993302, 13.767294], [6.259653, 10.743724, 14.161629], [6.25379, 11.149329, 16.720844], [4.271805, 12.900785, 16.371983], [4.278005, 13.279349, 13.814985], [6.237591, 15.068573, 14.182039], [6.252443, 15.46049, 16.735034], [4.273065, 17.226244, 16.388951], [8.215723, 0.370876, 13.771149], [10.201808, 2.115529, 14.166874], [10.206974, 2.519307, 16.723311], [8.237688, 4.280521, 16.329933], [8.237949, 4.678848, 13.777979], [10.211444, 6.438698, 14.199702], [10.207979, 6.828062, 16.745914], [8.237099, 8.588258, 16.332599], [8.255306, 8.995428, 13.783374], [10.206498, 10.795639, 14.197263], [10.20815, 11.157411, 16.736977], [8.226363, 12.910526, 16.323185], [8.22994, 13.319548, 13.772367], [10.19957, 15.090843, 14.178098], [10.207296, 15.464862, 16.727723], [8.223685, 17.216124, 16.321697]]}}, "notes_on_the_results": {"warnings": ["One barrier is too near zero for this method to settle the type of alignment."]}, "run_times": ["r²SCAN+rVV10 relaxation of a free sheet in VASP, on 9×9 k-points (3 atoms): 276 s on 16 vCPUs (Intel Xeon).", "r²SCAN and HSE06 bands of a free sheet in VASP, on 18×18 k-points (3 atoms): 312 s on 16 vCPUs (Intel Xeon).", "r²SCAN bands of a free sheet with spin–orbit coupling in VASP, on 36×36 k-points, 2 runs (3 to 4 atoms): 416 to 2,094 s each on 16 vCPUs (AMD EPYC, Intel Xeon).", "r²SCAN+rVV10 relaxation of a free sheet in VASP, on 8×8 k-points (4 atoms): 1,563 s on 16 vCPUs (AMD EPYC).", "r²SCAN and HSE06 bands of a free sheet in VASP, on 12×12 k-points (4 atoms): 526 s on 16 vCPUs (AMD EPYC).", "r²SCAN+rVV10 search for the stack's spacing in VASP, on 2×2 k-points (108 atoms): 8,039 s on 60 vCPUs (AMD EPYC).", "r²SCAN+rVV10 relaxation of the stack in VASP, on 2×2 k-points (108 atoms): 5,665 s on 60 vCPUs (AMD EPYC).", "r²SCAN+rVV10 energy and dipole of the stack in VASP, on 2×2 k-points (108 atoms): 1,999 s on 60 vCPUs (AMD EPYC).", "r²SCAN+rVV10 energy and dipole of the stack's lower sheet in VASP, on 2×2 k-points (60 atoms): 1,133 s on 60 vCPUs (AMD EPYC).", "r²SCAN+rVV10 energy and dipole of the stack's upper sheet in VASP, on 2×2 k-points (48 atoms): 1,457 s on 60 vCPUs (AMD EPYC)."]}